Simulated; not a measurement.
{"formula": "ZrTiCSb", "space_group": "P-3m1", "property": "optical response and colour of a metal", "method": {"name": "r²SCAN", "program": "dft", "known_error": "In our tests on 21 metals, its reflectance near 633 nm missed the measured one by 4 percentage points in the median, but by 19 to 28 in copper, TiN and AuAl₂, and in an earlier test by 38 in VN."}, "notes": ["The spectrum is that of independent particles, without local fields or spin–orbit coupling. The free electrons' damping isn't calculated, but taken as 0.1 eV. The transitions between bands are smeared by 0.1 eV, and their lifetimes, which would smooth peaks and dips, are left out.", "A reflectance is a flat surface's at normal incidence, and the colour is that of its mirror reflection in daylight. They and ε are means over polarisations. The film is free-standing and has that mean ε, and the sunlight is AM1.5G. The sphere is far smaller than the wavelength, and a value for a range is a mean over photon energy.", "The lowest plasmon is taken as the first energy at which ε₁ rises through zero with an ε₂ under 2, or under 5 if that zero is sharp. The strongest peak of energy loss can lie far higher. Over 8 eV ε₁ often grazes zero, so the plasmon can be many eV wide, and another zero could have counted. Its energy hasn't been tested against measurement."], "structure": {"cell": {"a": 3.349, "c": 13.555}, "sites": [["Zr", "2d", "1/3", "2/3", 0.0924], ["Ti", "2d", "1/3", "2/3", 0.4218], ["C", "1a", 0, 0, 0], ["C", "1b", 0, 0, 0.5], ["Sb", "2d", "1/3", "2/3", 0.7353]], "relaxed_in": "r²SCAN", "starting_structure": "a calculated one from the Open Quantum Materials Database"}, "values": {"unscreened_plasma_energy_of_free_electrons_eV": 4.47, "least_unscreened_plasma_energy_over_polarisations_eV": 3.56, "polarisation_of_plasmon_and_onset": "across c", "lowest_plasmon_eV": 18.74, "interband_onset_eV": null, "reflectance_percent": {"450 nm": 42, "550 nm": 52, "633 nm": 53, "650 nm": 54}, "permittivity_at_633_nm": {"ε1": -1.6, "ε2": 17}, "interband_ε2": {"0.5 eV": 43, "0.75 eV": 39, "1 eV": 33, "1.25 eV": 31, "1.5 eV": 28, "2 eV": 17, "3 eV": 13, "5 eV": 11}, "plasmonic_quality_−ε1/ε2_at_633_nm": 0.09, "colour_CIELAB": {"L*": 77, "a*": 1, "b*": 9, "C*": 9}, "sunlight_absorbed_by_an_opaque_piece_percent": 43, "daylight_through_a_10_nm_film_percent": 30, "width_of_hyperbolic_range_eV": 0.0, "absorption_of_a_small_sphere_in_water_um2_per_um3": {"400 to 700 nm": 17, "700 to 1350 nm": 5.3}, "mean_interband_ε2_from_800_to_2500_nm": 35}, "ground_state": {"method": "r²SCAN", "program": "dft", "energy_above_hull_meV_per_atom": 85, "magnetic_order": "none"}, "notes_on_the_results": {"notes": ["The free electrons' plasma energy is 4.47 eV (4.9 across c and 3.6 along c). The plasmon is given for light polarised across c, where the crystal conducts best. That polarisation's ε₁ first rises through zero at 2.51 eV, but with an ε₂ of 12 that is too damped to count as a plasmon. The lowest zero that is sharp, or has little loss, is the plasmon at 18.74 eV.", "For light polarised across c, the ε₂ of the transitions between bands is already over 1 at 0.3 eV, the lowest energy that is looked at, so no onset is given. A clear window, in which it stays under 1 just above the plasmon, is looked for only where the plasmon lies under 5 eV.", "At 633 nm, by axis, ε is −4.0 + 17i across c and 3.2 + 17i along c. Depending on the polarisation, it reflects 56% across c and 48% along c, a contrast of 8 points.", "The absorption of a small sphere of it in water has no strong, clear peak between 0.5 and 5 eV, but rises to 47 μm² per μm³ by 5 eV. The sphere's plasmon needs ε₁ near −3.5 and a small ε₂.", "From 1.68 eV to 2.51 eV, ε₁ is negative for one polarisation and positive for another, and that is the widest of several such stretches. But to count as hyperbolic it has to be larger in size than ε₂ in both, and no such range is 0.05 eV wide. Within that stretch it comes nearest at 1.84 eV, where ε is −7.5 + 18i across c and 3.8 + 15i along c."]}, "run_times": {"this_property": ["r²SCAN single point with independent-particle optics (8 atoms, 676 k-points, 105 bands, k·p interpolation between the k-points): 79 s on 4 vCPUs (AMD EPYC)."]}}